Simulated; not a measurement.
{"formula": "Cs4NpO5", "space_group": "I4", "property": "Bader charges", "method": {"name": "r²SCAN+U (U = 1 eV on Np), with Bader's analysis of the density", "program": "our DFT code", "known_error": "In our tests on over 100 crystals, our DFT code's and VASP's mean charges of an element differed by 0.01 e in the median, and by about 0.3 e at most, in perchlorates, where our DFT code's match a calculation with all the electrons."}, "notes": ["Sites are numbered by element in the order of the structure's list, and are given only where an element's atoms differ by 0.05 e or more.", "A Bader charge is not an oxidation state: in a salt it's usually smaller, and in an alloy it also counts how the atoms share the space.", "Our own script averages the atoms' charges, and gives any maximum of the density on a bond between two like atoms of a non-metal or metalloid to those atoms.", "The values leave out spin–orbit coupling.", "The remaining notes are on the crystal's structure and ground state.", "The ground state's moments on neptunium are the spins alone, without the orbital moments that spin–orbit coupling brings. The real moments on neptunium, and their order, may be quite different, or they may vanish.", "With spin–orbit coupling a gap in r²SCAN+U is usually too narrow, so it needn't be nearer the real one than the gap without.", "r²SCAN+U can choose the wrong magnetic order, or give one to a crystal that really has none."], "caution": "The crystal's structure or ground state is in some doubt; see the notes after the results.", "values": {"mean_charges_e": {"Cs": 0.83, "Np": 2.69, "O": -1.2}, "charges_of_unlike_sites_e": {"O1": -1.27, "O2": -1.18}, "mean_basin_volumes_Å3": {"Cs": 34.7, "Np": 16.7, "O": 17.1}}, "structure": {"cell": {"a": 9.089, "c": 5.835}, "sites": [["Cs", "8c", 0.0981, 0.2994, 0], ["Np", "2a", 0, 0, 0.4773], ["O", "2a", 0, 0, 0.1195], ["O", "8c", 0.0729, 0.2072, 0.4965]], "relaxed_in": "r²SCAN+U (U = 1 eV on Np)", "starting_structure": "a calculated one from the Alexandria database"}, "ground_state": {"method": "r²SCAN+U", "program": "our DFT code", "energy_above_hull_meV_per_atom": 54, "magnetic_order": "antiferromagnetic", "kind_of_order_is_decided_in_this_method": false}, "notes_on_the_results": {"notes": ["The remaining notes are on the crystal's structure and ground state.", "The crystal lies 54 meV per atom above another structure of this formula, one built by analogy with a form of Tl₄NpO₅, in space group I4/m.", "The magnetic order is undecided, since the lowest states are too close to rank with confidence.", "The gap depends on the order: in r²SCAN+U and on the same k-points, another state, with a net moment of 1.0 μB per formula unit, has a gap that is 0.17 eV narrower."]}, "run_times": {"this_property": ["Our DFT code, r²SCAN+U single point with Bader charges (20 atoms, 96 k-points, spin-polarised): 2.8 min on 16 vCPUs (Intel Xeon)."]}}